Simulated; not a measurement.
{"formula": "Y4Ag3Ga", "space_group": "R-3m", "property": "relaxed structure and formation energy", "method": {"name": "r²SCAN", "program": "dft", "known_error": "On alloys and other crystals with few anions or none in our tests, it missed measured formation enthalpies by 0.05 eV per atom and volumes by 1.5% on average. Its competing phases and elements may have used one too. Put on one zero, their energies agreed within 0.13 meV per atom in nine of ten, but about one magnetic run in fifty ended in another state."}, "notes": ["A learned potential took the relaxation's first steps, and DFT finished it. No distortion of lower symmetry was looked for, except any that an order of spins or orbitals brings, so the crystal may be unstable against one.", "The hull is built from a list of measured and predicted phases of these elements, in the same method. Most of those were relaxed by a learned potential and then loosely by DFT, which in a few left the potential's cell as it was.", "In our tests the cohesive energies of 22 transition metals missed by 0.4 eV per atom on average, and a compound carries its elements' errors in proportion.", "The states at the Fermi level are averaged over about 0.1 eV.", "A label such as Y1 counts that element's sites, in the structure's order.", "The formation energy is relative to hcp Y (ferromagnetic in r²SCAN, unlike the real metal; the moments lower it by about 40 meV per atom), fcc Ag and α-Ga.", "Our list of phases has no other structure of this formula, so none was compared."], "structure": {"cell": {"a": 5.103, "c": 25.147}, "sites": [["Y", "6c", 0, 0, 0.1262], ["Y", "6c", 0, 0, 0.376], ["Ag", "3a", 0, 0, 0], ["Ag", "6c", 0, 0, 0.2513], ["Ga", "3b", 0, 0, 0.5]], "relaxed_in": "r²SCAN", "before_relaxation": {"source": "a calculated one from the Alexandria database", "space_group": "R-3m", "cell": {"a": 5.129, "c": 25.259}, "sites": [["Y", "6c", 0, 0, 0.126], ["Y", "6c", 0, 0, 0.3761], ["Ag", "3a", 0, 0, 0], ["Ag", "6c", 0, 0, 0.2506], ["Ga", "3b", 0, 0, 0.5]]}}, "values": {"formation_energy_eV_per_atom": -0.417, "energy_above_hull_meV_per_atom": 17, "cohesive_energy_eV_per_atom": 3.91, "band_gap_eV": 0.0, "states_at_fermi_level_per_eV_per_atom": 0.69, "unenhanced_sommerfeld_coefficient_mJ_per_K2_per_mol_of_atoms": 1.62, "density_g_per_cm3": 6.58, "volume_Å3_per_atom": 23.63, "magnetic_order": "none", "dimensions_of_bonding": 3, "is_polar": false, "nearest_neighbours_Å": {"Y–Ag": 3.11, "Y–Ga": 3.12}, "neighbours": {"Y1": "3 Ga at 3.12 Å, 5 Ag (4 at 3.15 and 1 at 3.17 Å) and 6 Y (3 at 3.58 and 3 at 3.62 Å)", "Y2": "7 Ag (3 at 3.11, 1 at 3.13 and 3 at 3.14 Å), 1 Ga at 3.12 Å and 6 Y (3 at 3.62 and 3 at 3.64 Å)", "Ag1": "8 Y (6 at 3.14 and 2 at 3.17 Å) and 6 Ag at 3.60 Å", "Ag2": "8 Y (3 at 3.11, 1 at 3.13 and 4 at 3.15 Å) and 3 Ag at 3.60 Å", "Ga": "8 Y at 3.12 Å [cube]"}, "shortest_distances_of_other_pairs_Å": {"Ag–Ga": 3.63}, "lowest_mixture_of_other_formulas": [{"formula": "YAg", "space_group": "Pm-3m", "share_of_atoms": 0.75, "formation_energy_eV_per_atom": -0.323, "structure_is_from": "the Materials Project"}, {"formula": "YGa", "space_group": "Cmcm", "share_of_atoms": 0.25, "formation_energy_eV_per_atom": -0.764, "structure_is_from": "the Materials Project"}], "energy_above_that_mixture_meV_per_atom": 17}, "notes_on_the_results": {"notes": ["The relaxed crystal is itself among the listed phases, one from Alexandria.", "No lower state came from starting with parallel or opposed spins."]}, "run_times": {"relaxation_and_ground_state": ["The learned potential PET-MAD, first guess at the structure, which DFT may not use (8 atoms): 11 s on 4 vCPUs (AMD EPYC).", "r²SCAN single point, 16 runs: from 9 s (8 atoms, 196 k-points, light settings) to 29 s (16 atoms, 98 k-points, spin-polarised, light settings) on 4 vCPUs (AMD EPYC), summing to 4.8 min.", "r²SCAN relaxation (8 atoms, 242 k-points, 4 steps): 10 s on 16 vCPUs (AMD EPYC).", "r²SCAN single point with band energies (8 atoms, 256 k-points, bands at 150 k-points): 13 s on 16 vCPUs (AMD EPYC).", "Together these used 26 vCPU-minutes."]}}